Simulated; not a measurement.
{"formula": "Ti2Sb", "space_group": "I4/mmm", "property": "Bader charges", "method": {"name": "r²SCAN, with Bader's analysis of the density", "program": "our DFT code", "known_error": "In our tests on over 100 crystals, our DFT code's and VASP's mean charges of an element differed by 0.01 e in the median, and by about 0.3 e at most, in perchlorates, where our DFT code's match a calculation with all the electrons."}, "notes": ["Sites are numbered by element in the order of the structure's list, and are given only where an element's atoms differ by 0.05 e or more.", "A Bader charge is not an oxidation state: in a salt it's usually smaller, and in an alloy it also counts how the atoms share the space.", "Our own script averages the atoms' charges, and gives any maximum of the density on a bond between two like atoms of a non-metal or metalloid to those atoms.", "Electrons between the atoms, as in an electride, count as an atom's unless the density has a maximum there.", "The values leave out spin–orbit coupling.", "The remaining notes are on the crystal's structure and ground state.", "r²SCAN can give a metal moments that are too large, or that the real one lacks, and can choose the wrong order."], "caution": "The crystal's structure or ground state is in some doubt; see the notes after the results.", "structure": {"cell": {"a": 3.948, "c": 14.596}, "sites": [["Ti", "4c", 0, 0.5, 0], ["Ti", "4e", 0, 0, 0.1687], ["Sb", "4e", 0, 0, 0.3583]], "relaxed_in": "r²SCAN", "starting_structure": "a calculated one from the Materials Project"}, "values": {"mean_charges_e": {"Ti": 0.91, "Sb": -1.82}, "charges_of_unlike_sites_e": {"Ti1": 0.75, "Ti2": 1.06}, "mean_basin_volumes_Å3": {"Ti": 13.2, "Sb": 30.4}}, "ground_state": {"method": "r²SCAN", "program": "our DFT code", "energy_above_hull_meV_per_atom": 0, "magnetic_order": "antiferromagnetic"}, "notes_on_the_results": {"notes": ["The remaining notes are on the crystal's structure and ground state.", "In its magnetic order, a distortion shifts atoms by up to 0.02 Å, which is averaged out in the structure that is given."]}, "run_times": {"this_property": ["Our DFT code, r²SCAN single point with Bader charges (24 atoms, 288 k-points, spin-polarised): 4.5 min on 16 vCPUs (AMD EPYC)."]}}